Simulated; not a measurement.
{"formula": "MgZr(BO3)2", "space_group": "R-3", "property": "lattice thermal conductivity", "of": {"temperature_K": 300}, "method": {"name": "the phonons' Boltzmann equation with three-phonon, four-phonon and isotope scattering, and wave-like tunnelling between branches, on forces from r²SCAN", "program": "The DFT code, phono3py 4.13 and FourPhonon 1.3, with our own scripts for the force constants", "known_error": "In our test of r²SCAN near 300 K on 44 crystals that are bonded in three dimensions, it lay typically 13% above single crystals' measured values and 50% above polycrystals', and one in ten was off by a factor of 2."}, "notes": ["The crystal is taken as perfectly ordered, and any mixing of its elements on one kind of site, as in a solid solution, would usually lower the conductivity, and greatly if their masses differ widely.", "The conductivity is a mean over directions, for the perfect lattice as it is at 0 K, whether or not that survives to this temperature.", "The force constants were fitted to the forces in 142 randomly displaced supercells, with Born charges found by perturbation theory with r²SCAN.", "The strongest bonds set the cubic forces' share, which says little of a loosely held atom.", "The carriers' medians are weighted by the heat that each mode carries, and that of the free path needn't be the product of the other two. These medians follow whichever modes still carry the heat, so more scattering can raise them.", "Branches are counted from the lowest at each wavevector.", "The phonons' mesh has 1,089 wavevectors, and a listed mode's share of the heat is that of all its equivalent wavevectors together. The modes nearest Γ also stand for the longer waves that the mesh misses, so their shares, and those of the lowest frequencies, depend on the mesh.", "Tunnelling between branches is in the conductivity, and is left out of the shares of the heat and of the medians.", "Wavevectors q are in the reciprocal axes of the conventional cell.", "The remaining notes are on the crystal's structure and ground state.", "The gap in r²SCAN is typically 20 to 30% too narrow, by our tests."], "values": {"conductivity_W_per_m_K": 9.2, "conductivity_by_axis_W_per_m_K": {"a": 9.9, "b": 9.9, "c": 7.8}, "isotopically_pure_conductivity_W_per_m_K": 9.5, "conductivity_in_100_nm_grains_W_per_m_K": 6.3, "conductivity_by_axis_within_one_100_nm_grain_W_per_m_K": {"a": 7.0, "b": 7.0, "c": 4.7}, "frequency_below_which_heat_is_carried_in_100_nm_grains_cm-1": {"50%": 118, "90%": 285}, "percent_of_heat_by_the_lowest_three_branches_in_100_nm_grains": 65, "lattice_thermal_diffusivity_mm2_per_s": 3.5, "isochoric_heat_capacity_MJ_per_m3_K": 2.62, "heat_carriers": {"median_free_path_nm": 32, "median_speed_km_per_s": 3.9, "median_lifetime_ps": 6.5, "percent_of_heat_capacity_that_carries_half_the_heat": 1.1}, "frequency_below_which_heat_is_carried_cm-1": {"50%": 96, "90%": 252}, "percent_of_heat_by_frequency_cm-1": {"0 to 50": 20, "50 to 100": 32, "100 to 150": 22, "150 to 200": 5, "200 to 250": 10, "250 to 300": 5, "300 to 350": 1, "over 350": 4}, "percent_of_heat_by_branch": {"1": 24, "2": 29, "3": 22, "4": 4, "5": 5, "6": 4, "7 to 30": 12}, "modes_that_carry_the_most_heat": [{"branch": 2, "at": "q = (1/11, 0, 0)", "equivalent_wavevectors": 6, "frequency_cm-1": 38, "speed_km_per_s": 5.3, "lifetime_ps": 45, "percent_of_heat": 5.8}, {"branch": 2, "at": "q = (1/11, 0, 1/3)", "equivalent_wavevectors": 6, "frequency_cm-1": 45, "speed_km_per_s": 4.3, "lifetime_ps": 66, "percent_of_heat": 5.1}, {"branch": 3, "at": "q = (1/11, 0, 0)", "equivalent_wavevectors": 6, "frequency_cm-1": 66, "speed_km_per_s": 8.7, "lifetime_ps": 14, "percent_of_heat": 4.8}, {"branch": 3, "at": "q = (0, 0, 1/3)", "equivalent_wavevectors": 2, "frequency_cm-1": 52, "speed_km_per_s": 7.0, "lifetime_ps": 48, "percent_of_heat": 4.0}, {"branch": 1, "at": "q = (0, 1/11, 1/3)", "equivalent_wavevectors": 6, "frequency_cm-1": 47, "speed_km_per_s": 4.6, "lifetime_ps": 34, "percent_of_heat": 2.9}, {"branch": 1, "at": "q = (1/11, 0, 1/3)", "equivalent_wavevectors": 6, "frequency_cm-1": 40, "speed_km_per_s": 4.1, "lifetime_ps": 32, "percent_of_heat": 2.2}, {"branch": 3, "at": "q = (0, 1/11, 1/3)", "equivalent_wavevectors": 6, "frequency_cm-1": 76, "speed_km_per_s": 7.1, "lifetime_ps": 9.3, "percent_of_heat": 1.9}, {"branch": 1, "at": "q = (1/11, 0, 0)", "equivalent_wavevectors": 6, "frequency_cm-1": 30, "speed_km_per_s": 4.3, "lifetime_ps": 21, "percent_of_heat": 1.8}], "heat_capacity_weighted_anharmonic_linewidth_percent_of_frequency": 1.2, "cubic_forces_at_classical_thermal_displacements_percent_of_harmonic": 13, "four_phonon_percent_of_heat_carrying_phonons_scattering": 4, "tunnelling_percent_of_conductivity": 3}, "structure": {"cell": {"a": 4.753, "c": 15.169}, "sites": [["Mg", "3a", 0, 0, 0], ["Zr", "3b", 0, 0, 0.5], ["B", "6c", 0, 0, 0.2515], ["O", "18f", 0.0021, 0.2908, 0.2502]], "relaxed_in": "r²SCAN", "starting_structure": "a calculated one, made by putting other elements into a structure from the Materials Project or the Crystallography Open Database and relaxing it with the learned potential PET-OMat"}, "ground_state": {"method": "r²SCAN", "program": "dft", "energy_above_hull_meV_per_atom": 16, "magnetic_order": "none"}, "notes_on_the_results": {"notes": ["The conductivity would be 5% higher without four-phonon scattering, and unchanged in the relaxation-time approximation.", "Our own correction for the longest sound waves, which phono3py's mesh samples poorly, gives 13% of the conductivity.", "The grains' walls are taken to scatter every phonon. The conductivity in grains includes 0.29 W/(m K) of tunnelling, which was calculated again with the walls' scattering added to the modes' widths. The values by axis within one grain include tunnelling.", "Tunnelling isn't calculated again for the mean values without four-phonon scattering and with one isotope of each element, but is held at 0.29 W/(m K).", "By the fitted force constants, the lowest optical mode at Γ is 175 cm⁻¹, with 56% of its kinetic energy on O and 37% on Zr; and the lowest mode of the waves that double the cell, at q = (0, 0, 3/2), is 103 cm⁻¹, moving the atoms mostly perpendicular to c, with 64% of its kinetic energy on Zr and 29% on O. A mode can be low because its atoms are heavy, so these shares needn't show which atom is held most loosely.", "A separate calculation of its harmonic spectrum, by frozen waves, found no imaginary mode at its own wavevectors."]}, "run_times": {"this_property": ["Drawing of randomly displaced supercells: 2 s on 4 vCPUs (Intel Xeon).", "r²SCAN single point, 132 runs: from 5 s (30 atoms, 12 k-points) to 21 s (50 atoms, 9 k-points) on 4 vCPUs (AMD EPYC), summing to 29 min.", "r²SCAN single point, 14 runs (50 atoms, 12 k-points): 7 to 11 s each on 16 vCPUs (AMD EPYC), summing to 2.0 min.", "r²SCAN DFPT permittivity and Born charges with their ground state (10 atoms, 100 k-points, further k-points of its own for the field's response): 7 s on 16 vCPUs (AMD EPYC).", "phono3py and FourPhonon, phonon Boltzmann transport with three-phonon scattering and randomly sampled four-phonon processes, after a fit of force constants to given forces (10 atoms, 1,089 three-phonon q-points): 3.9 min on 16 vCPUs (AMD EPYC).", "Together these used 3.5 vCPU-hours."]}}